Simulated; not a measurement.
{"formula": "HfFeGe", "space_group": "I4/mmm", "property": "orbital make-up of the electronic states", "method": {"name": "r²SCAN, with Löwdin's projections of the states", "program": "our DFT code", "known_error": "In our tests on 61 crystals, our DFT code and VASP agreed within 0.05 eV on a centre and 1 point on a share nine times in ten, but another choice of orbitals often changes a share by 10 to 60% of itself, and typically moves a centre by 0.1 eV, or by 0.3 for an early metal's d and 0.7 for a metal's p."}, "notes": ["Our DFT code projects the states on free atoms' orbitals, made orthogonal by Löwdin's method, and our own script averages over energy, so counts and shares are approximate.", "A shell's centre is the mean energy of the middle 80% of its filled states, over all its element's atoms, and its marks are the means around their 10% and 90% points. Its count includes its share of the bonds, so a formally empty shell has one too.", "Energies are from the Fermi level, and states are counted down to −12 eV, or −17 for Hf 5d, Ge 4s and Ge 4p. A shell may have gaps between its marks, so its centre is a mean and needn't be a level. Weight in a distant band can pull a mark far out, and the centre too.", "Densities of states are of both spins, and are converged to about 5%, except beside narrow peaks and in dips. Those at the Fermi level are averaged over about 0.1 eV, so beside a steep edge they take in its tail.", "The rest of the states lies in shells that aren't named, such as most elements' outer s, or in no orbital, as between the atoms. Most metals' empty p shells aren't projected on, so their neighbours' counts and shares take in part of that weight.", "These states are calculated without spin–orbit coupling, which would split Hf 5d.", "The remaining notes are on the crystal's structure and ground state.", "r²SCAN puts the magnetic metals Cr, Fe and Co too low in energy beside many of their compounds, so one that has been made can seem unstable, most of all where that element is among its competing phases.", "r²SCAN can give a metal moments that are too large, or that the real one lacks, and can choose the wrong order."], "caution": "The crystal's structure or ground state is in some doubt; see the notes after the results.", "values": {"filled_shells": {"Hf 5d": {"electrons_per_atom": 3.2, "centre_eV": -2.34, "lower_mark_eV": -6.9, "upper_mark_eV": -0.5}, "Fe 3d": {"electrons_per_atom": 6.7, "centre_eV": -2.72, "lower_mark_eV": -4.5, "upper_mark_eV": -0.8}, "Ge 4s": {"electrons_per_atom": 1.3, "centre_eV": -9.48, "lower_mark_eV": -10.8, "upper_mark_eV": -5.7}, "Ge 4p": {"electrons_per_atom": 3.2, "centre_eV": -3.47, "lower_mark_eV": -5.8, "upper_mark_eV": -1.2}}, "states_at_the_fermi_level_per_eV_per_atom": 0.48, "mean_states_per_eV_per_atom_in_ranges_from_the_fermi_level": {"−1.5 to 0 eV": 0.81, "−0.3 to 0 eV": 0.47, "0 to 0.3 eV": 0.44, "0 to 1.5 eV": 0.54}, "shares_at_the_fermi_level_percent": {"Hf 5d": 42, "Fe 3d": 41, "Ge 4p": 10, "Ge 4s": 1, "the rest": 7}, "states_at_the_fermi_level_per_eV_per_atom_of_its_element": {"Hf 5d": 0.6, "Fe 3d": 0.59, "Ge 4s": 0.015, "Ge 4p": 0.14}}, "structure": {"cell": {"a": 3.734, "c": 13.752}, "sites": [["Hf", "4e", 0, 0, 0.1716], ["Fe", "4c", 0, 0.5, 0], ["Ge", "4e", 0, 0, 0.3737]], "relaxed_in": "r²SCAN", "starting_structure": "a calculated one from the Alexandria database"}, "ground_state": {"method": "r²SCAN", "program": "our DFT code", "energy_above_hull_meV_per_atom": 9, "magnetic_order": "ferromagnetic"}, "notes_on_the_results": {"notes": ["Within 1.5 eV of the Fermi level the density of states, per eV and atom and averaged over about 0.1 eV, is highest (1.17) at −0.90 eV. It stays above half of that from −1.53 to −0.38 eV, which reaches beyond those 1.5 eV. Within 1.5 eV of the Fermi level it is lowest (0.30) at +0.35 eV.", "The remaining notes are on the crystal's structure and ground state.", "The crystal lies 9 meV per atom above another structure of this formula, one from our own calculations in space group Pnma."]}, "run_times": {"this_property": ["Our DFT code, r²SCAN single point with density of states (6 atoms, 10×10×10 k-mesh, 18×18×18 k-mesh for the density of states, spin-polarised): 55 s on 16 vCPUs (Intel Xeon)."]}}